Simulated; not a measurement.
{"formula": "AlICl6", "space_group": "P2_1", "property": "point defect", "of": {"defect": "Be on Al's site"}, "method": {"name": "r²SCAN+rVV10 supercell at one k-point, searched from several starting structures in PBEsol, corrected for its size, and set against HSE06's band edges", "program": "VASP 6.6.1, with our DFT code for the band edges and the permittivity, and pydefect 0.10.1 for the correction", "known_error": "Twenty-four acceptors' levels were 0.26 eV from measured ones on average, and mostly too deep, and localised holes were up to 0.8 eV too deep; formation energies were 0.5 eV off for Schottky and Frenkel pairs, nearly all in halides, and a like calculation of neutral oxygen vacancies was 0.8 eV off."}, "notes": ["Charges from +1 to −1 were calculated, in a supercell of 48 atoms whose images lie 9.8 Å apart. There, at one k-point, VASP relaxed eight defect structures with PBEsol, and then, with r²SCAN+rVV10, the best at each charge that the defect held. A relaxation stops, often at its first step in the second functional, once it is predicted to gain under 4 meV more in the first or 8 meV in the second, and that gain is counted. One that runs out of steps may have up to 50 meV left. The size correction (after Kumagai and Oba) uses a static permittivity of 4.1 to 7.1 by axis.", "The remaining notes are on the crystal's structure and ground state.", "The gap of a halide in r²SCAN+rVV10 is typically 25 to 35% too narrow, by our tests.", "With spin–orbit coupling a gap in r²SCAN+rVV10 is usually too narrow, so it needn't be nearer the real one than the gap without."], "caution": "Some of these results are doubtful; see the notes after them.", "structure": {"cell": {"a": 6.052, "b": 10.849, "c": 6.981, "beta": 97.88}, "sites": [["Al", "2a", 0.0867, 0, 0.0215], ["I", "2a", 0.4856, 0.3422, 0.3062], ["Cl", "2a", 0.1888, 0.1272, 0.8224], ["Cl", "2a", 0.1932, 0.8138, 0.9521], ["Cl", "2a", 0.1998, 0.04, 0.315], ["Cl", "2a", 0.2005, 0.3868, 0.4915], ["Cl", "2a", 0.2778, 0.4924, 0.0007], ["Cl", "2a", 0.3053, 0.714, 0.4681]], "relaxed_in": "r²SCAN+rVV10", "starting_structure": "a measured one from the Crystallography Open Database"}, "values": {"host_band_gap_eV": 3.42, "stable_charges": [0, -1], "further_charges_may_be_stable": true, "transition_levels": [{"charges": "0/-1", "above_valence_band_eV": 1.75, "below_conduction_band_eV": 1.67, "kind": "hole localised at the defect"}], "formation_energy_with_fermi_level_at_valence_band_top_eV": {"0": 0.18, "-1": 1.93}, "formation_energy_with_fermi_level_in_mid_gap_eV": 0.18, "growth_for_these_energies": {"chemical_potentials_from_elements_at_0_K_eV": {"Be": -4.88, "Al": -7.06}, "in_equilibrium_with": ["the phases into which the crystal would decompose, in its place", "I₂ gas at 1000 K and 1 bar", "solid AlCl₃ from the Materials Project", "solid BeCl₂ from the Materials Project"]}, "unpaired_electrons": {"0": 1, "-1": 0}, "capture_of_a_carrier": {"charge_before": 0, "captures": "electron", "zero_phonon_line_eV": 1.67, "relaxation_energy_eV": 1.1, "mean_phonon_energy_meV": 35, "huang_rhys_factor": 31.1, "classical_barrier_to_nonradiative_capture_eV": 0.08, "emission_peak_if_radiative_eV": null, "emission_width_at_300_K_eV": null}}, "ground_state": {"method": "r²SCAN+rVV10", "program": "our DFT code", "energy_above_hull_meV_per_atom": 9, "magnetic_order": "none"}, "notes_on_the_results": {"notes": ["Aligned by the mean electrostatic potential, HSE06's valence-band top lies 0.61 eV below r²SCAN+rVV10's, and its conduction-band bottom 0.29 eV above r²SCAN+rVV10's, whose gap is 2.52 eV with the supercell's settings. These values leave out spin–orbit coupling, which narrows the ground state's gap by 0.12 eV. Unless it is said below, a deep level stays put while those edges move, so its depth changes by that edge's shift.", "At the level (0/−1) the hole is localised on a pair of Cl that were 3.34 Å apart. Its energy is taken from the orbital that it empties, in the distorted cell with that orbital filled, since r²SCAN would spread it out, and moves with the valence-band top from r²SCAN to HSE06. It isn't known whether the defect can turn positive, since no starting structure put a second hole into the first one's distortion.", "At a charge of −1, it has 4 Cl at 1.95 to 2.13 Å, where Al had 4 Cl at 2.11 to 2.19 Å. At a charge of 0 the defect has the localised hole. It is shared by two Cl, which close from 3.34 to 2.77 Å and hold 48% of its orbital each.", "By these energies the crystal can't form from Cl₂ and I₂ at 1000 K and 1 bar (−1.20 eV for Cl and −1.06 eV for I), so, of the growths that its competing phases allow, the one that needs the least of those gases is taken, whether or not it is the best. These energies put the crystal 9 meV per atom above its competing phases, which is within the functional's error, so the chemical potentials are those at which those phases coexist.", "At a charge of 0 the defect can capture an electron from the conduction-band bottom, which frees 1.67 eV. The atoms then move, by 6.3 amu^½ Å in mass-weighted distance, and give 1.10 eV to phonons, so the emission peaks at 0.57 eV. Of that relaxation, 0.20 eV is the correction for the cell's size, mostly for the ions' polarisation beyond it. The motion and its forces are only those within the cell. By the forces that set off that motion, the phonons' mean energy is 35 meV, and so the Huang–Rhys factor is 31. That makes the band 0.46 eV wide at half its height in the cold, and 0.60 eV at 300 K. The two states' parabolas cross 0.08 eV up, which is the classical barrier to capture without light. Any error in HSE06's gap passes into these energies. Stiff modes rule the phonons' mean energy, so the Huang–Rhys factor is a lower bound. The electron is taken from its band's edge, though by this method it first traps itself in this crystal, by 1.33 eV, which would lower the zero-phonon line by as much. By these energies so much of what the capture frees goes to phonons that it would hardly give light, so its peak and width are only for information. In our tests in GaN, this method's emission peaks were 0.15 to 0.9 eV too low.", "These further numbers aren't settled. A state at a charge of +1 isn't counted, since this method can't put a further, loosely held hole on the same footing as the trapped first one. If it is counted, then by r²SCAN+rVV10's own states, at +1, 0 and −1, without the trapped one, (+1/0) lies 0.39 eV above the valence-band top.", "By this method a hole also traps itself in the perfect crystal, by perhaps 0.22 eV, so no more than the rest of its depth binds it to the defect.", "With the Fermi level less than 1.49 eV below the conduction-band bottom its energy is below zero, so it would form until it had pushed the Fermi level back.", "Only the nearest neighbours are listed, so longer bonds may be left out. HSE06 often makes so wide a gap too narrow, by a few tenths of an eV or, in the widest, by over 2 eV, so levels may lie further from one edge or both than is given, and one just inside the true gap may be missed. The edges' error also passes into the formation energies of charged states, and of those with a shallow or localised carrier."]}, "run_times": {"this_property": ["Our DFT code, r²SCAN single point (16 atoms, 24 k-points): 13 s on 4 vCPUs (Intel Xeon).", "Our DFT code, r²SCAN single point (16 atoms, 90 k-points): 26 s on 16 vCPUs (Intel Xeon).", "Our DFT code, r²SCAN single point with band energies (16 atoms, 24 k-points, bands at 79 k-points): 21 s on 16 vCPUs (Intel Xeon).", "Our DFT code, r²SCAN single point with band energies, 2 runs (16 atoms): 25 s (48 k-points, bands at 4 k-points) and 28 s (24 k-points, bands at 15 k-points) on 4 vCPUs (Intel Xeon).", "Our DFT code, HSE06 single point with band energies (16 atoms, 24 k-points, bands at 3 k-points): 2.2 min on 16 vCPUs (Intel Xeon).", "Our DFT code, r²SCAN DFPT Γ-point phonons, permittivity and Born charges with their ground state (16 atoms, 40 k-points, 192-point k-mesh for the field's response in a reduced basis): 22 min on 16 vCPUs (Intel Xeon).", "pydefect, finite-size charge corrections, 14 runs: 1 to 3 s each on 4 vCPUs, summing to 34 s.", "Its runs, timed or not, include those on the perfect crystal, and any on an element, but not those behind its hull of competing phases."]}}